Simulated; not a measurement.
{"formula": "HfRuSi2", "space_group": "Immm", "property": "relaxed structure and formation energy", "method": {"name": "r²SCAN", "program": "dft", "known_error": "On alloys and other crystals with few anions or none in our tests, it missed measured formation enthalpies by 0.05 eV per atom and volumes by 1.5% on average. Its competing phases and elements may have used any of our builds. Put on one zero, their energies agreed within 0.13 meV per atom in nine of ten, but about one magnetic run in fifty ended in another state."}, "notes": ["A learned potential took the relaxation's first steps, and DFT finished it. No distortion of lower symmetry was looked for, except any that an order of spins or orbitals brings, so the crystal may be unstable against one.", "The values with spin–orbit coupling rest on a further run, with no atom moved. All the others leave it out.", "The hull is built from a list of measured and predicted phases of these elements, in the same method. Most of those were relaxed by a learned potential and then loosely by DFT, which in a few left the potential's cell as it was.", "In our tests the cohesive energies of 22 transition metals missed by 0.4 eV per atom on average, and a compound carries its elements' errors in proportion.", "The states at the Fermi level are averaged over about 0.1 eV.", "A label such as Hf1 counts that element's sites, in the structure's order.", "The formation energy is relative to hcp Hf, hcp Ru and diamond Si.", "Our list of phases has no other structure of this formula, so none was compared."], "structure": {"cell": {"a": 5.376, "b": 7.769, "c": 17.282}, "sites": [["Hf", "4i", 0, 0, 0.1393], ["Hf", "8l", 0, 0.2584, 0.4054], ["Ru", "4g", 0, 0.2549, 0], ["Ru", "8k", 0.25, 0.25, 0.25], ["Si", "4e", 0.2684, 0, 0], ["Si", "4f", 0.277, 0.5, 0], ["Si", "4i", 0, 0, 0.2986], ["Si", "4j", 0.5, 0, 0.2072], ["Si", "8l", 0, 0.3512, 0.138]], "relaxed_in": "r²SCAN", "before_relaxation": {"source": "a guess, made by putting other elements into another crystal's structure, and relaxing or resizing it with learned potentials", "space_group": "Immm", "cell": {"a": 5.381, "b": 7.806, "c": 17.101}, "sites": [["Hf", "4i", 0, 0, 0.1395], ["Hf", "8l", 0, 0.2585, 0.4047], ["Ru", "4g", 0, 0.2508, 0], ["Ru", "8k", 0.25, 0.25, 0.25], ["Si", "4e", 0.272, 0, 0], ["Si", "4f", 0.2719, 0.5, 0], ["Si", "4i", 0, 0, 0.2981], ["Si", "4j", 0.5, 0, 0.2098], ["Si", "8l", 0, 0.3513, 0.1376]]}}, "values": {"formation_energy_eV_per_atom": -0.778, "energy_above_hull_meV_per_atom": 31, "cohesive_energy_eV_per_atom": 6.28, "band_gap_eV": 0.0, "states_at_fermi_level_per_eV_per_atom": 0.32, "unenhanced_sommerfeld_coefficient_mJ_per_K2_per_mol_of_atoms": 0.75, "density_g_per_cm3": 9.27, "volume_Å3_per_atom": 15.04, "magnetic_order": "none", "formation_energy_with_spin_orbit_eV_per_atom": -0.777, "band_gap_with_spin_orbit_eV": 0.0, "states_at_fermi_level_with_spin_orbit_per_eV_per_atom": 0.33, "dimensions_of_bonding": 3, "is_polar": false, "nearest_neighbours_Å": {"Si–Si": 2.31, "Ru–Si": 2.42, "Hf–Si": 2.7}, "neighbours": {"Hf1": "7 Si at 2.73 to 2.93 Å, 6 Ru (4 at 3.04 and 2 at 3.12 Å) and 4 Hf at 3.37 Å", "Hf2": "8 Si at 2.70 to 2.92 Å, 4 Ru (2 at 3.00 and 2 at 3.15 Å) and 3 Hf (1 at 3.27 and 2 at 3.37 Å)", "Ru1": "6 Si (2 at 2.42, 2 at 2.45 and 2 at 2.50 Å) and 6 Hf (2 at 3.12 and 4 at 3.15 Å) [distorted icosahedron]", "Ru2": "6 Si (4 at 2.48 and 2 at 2.51 Å), 2 Ru at 2.69 Å and 4 Hf (2 at 3.00 and 2 at 3.04 Å) [distorted icosahedron]", "Si1": "2 Ru at 2.45 Å, 2 Si at 2.49 and 2.89 Å and 6 Hf (4 at 2.78 and 2 at 2.81 Å)", "Si2": "1 Si at 2.40 Å, 2 Ru at 2.42 Å and 4 Hf at 2.85 Å", "Si3": "4 Ru at 2.51 Å and 3 Hf (2 at 2.73 and 1 at 2.75 Å)", "Si4": "4 Ru at 2.48 Å, 4 Hf (2 at 2.70 and 2 at 2.93 Å) and 2 Si at 2.92 Å", "Si5": "2 Si at 2.31 and 2.92 Å, 3 Ru (2 at 2.48 and 1 at 2.50 Å) and 3 Hf (1 at 2.73 and 2 at 2.92 Å)"}, "lowest_mixture_of_other_formulas": [{"formula": "Hf2Ru3Si4", "space_group": "C2/c", "share_of_atoms": 0.562, "formation_energy_eV_per_atom": -0.868, "structure_is_from": "the Materials Project"}, {"formula": "HfSi", "space_group": "Pnma", "share_of_atoms": 0.25, "formation_energy_eV_per_atom": -0.857, "structure_is_from": "the Materials Project"}, {"formula": "RuSi2", "space_group": "Cmce", "share_of_atoms": 0.188, "formation_energy_eV_per_atom": -0.566, "structure_is_from": "the Materials Project"}], "energy_above_that_mixture_meV_per_atom": 31}, "notes_on_the_results": {"notes": ["The relaxed crystal is itself among the listed phases, one built by analogy with a form of HfFeSi₂.", "No lower state came from starting with parallel or opposed spins."]}, "run_times": {"relaxation_and_ground_state": ["The learned potential PET-MAD, first guess at the structure, which DFT may not use (24 atoms): 15 s on 4 vCPUs (AMD EPYC).", "r²SCAN single point, 2 runs (24 atoms): 37 s (96 k-points, light settings) and 42 s (24 k-points, spin-polarised) on 4 vCPUs (Intel Xeon).", "r²SCAN single point, 10 runs: from 6 s (24 atoms, 128 k-points, light settings) to 1.7 min (48 atoms, 64 k-points, spin-polarised, light settings) on 16 vCPUs, summing to 7.3 min.", "r²SCAN relaxation (24 atoms, 135 k-points, 5 steps): 87 s on 16 vCPUs (Intel Xeon).", "r²SCAN single point with band energies (24 atoms, 135 k-points, bands at 110 k-points): 18 s on 16 vCPUs (AMD EPYC).", "r²SCAN single point with density of states (24 atoms, 48 k-points, 384-point k-mesh for the density of states): 40 s on 16 vCPUs (Intel Xeon).", "r²SCAN+SOC single point with density of states (24 atoms, 48 k-points, 384-point k-mesh for the density of states): 1.7 min on 16 vCPUs (Intel Xeon).", "Together these used 3.1 vCPU-hours."]}}